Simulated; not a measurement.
{"step": "Ta(C2H4)Cl4* → TaCl4* + C2H4*", "face": "Al₃Ta(110)", "about": "Part of a network of reactions for the thermal atomic layer deposition of Al3Ta on itself. The slab was cut from the crystal at rev-vdW-DF2's lattice (a = 3.846, c = 8.550 Å), and is 8.1 Å thick, with its lowest 57% of atoms held and Al outermost. In rev-vdW-DF2 it had the lowest surface energy of 23 endings of 9 low-index faces that aren't polar, each in its smallest cell, at chemical potentials midway between those of the film's equilibria with its two neighbouring solids. In rev-vdW-DF2's tests of this slab with Cl, CO and an adatom, a finer k-mesh than the energies' moved an energy of adsorption by up to 0.01 eV (0.7%), a wider cell (where the site was the same) by 0.01 eV (0.6%), and more held layers by 0.04 eV (2.3%), where the percentages are of those energies' mean size.", "method": "Plane-wave PAW DFT in our DFT code. rev-vdW-DF2 made the structures and vibrations, from starts that learned potentials proposed, and r²SCAN+rVV10, optB88-vdW and RPBE are single points on those structures. optB88-vdW is close kin to rev-vdW-DF2, so their agreement shows little, and RPBE has no dispersion, so it binds large fragments too weakly. A star marks what is adsorbed. Each fragment is alone in its cell on a clean face, where a film that grows is crowded and rough. Energies are electronic, with no zero-point energy unless they say so. The slab is Al66Ta18, with its lowest 48 atoms held, in a cell of 1.40 nm² by 27.5 Å, with a dipole correction. Its k-mesh is 2×2 shifted for structures and 3×3 for energies, which are extrapolated from a Gaussian smearing of 0.2 eV. Each energy had a search for lower electronic states. rev-vdW-DF2's also tested for a magnet, and the other methods have spin only where it found one. Wavenumbers are with the slab held still, so by the reduced mass the stretch of a bond to one of its atoms is too low, by up to about half where that atom is much the lighter. Reactants and products are each at their lowest found, and apart, from runs that aren't among those timed here. Atoms count as bonded within 1.22 times the sum of their covalent radii plus 0.1 Å, and hollows of different stacking aren't told apart.", "search": "The learned potential PET-MAD began 32 scans, and refined the lowest, which it also tried at 24 other places. Another learned potential climbed from 32 copies of the lowest tops. DFT tried 2 of the lowest paths, and a lower one may exist. Moves between sites and conformers are taken to be faster than the step. One calculator jumped between all these structures, which is the likely cause of any warning on its trajectory's energy.", "known_errors": ["Against 15 barriers of small molecules on Ru, Rh, Ir and NiAl, derived from measurements (three are those of functionals that match molecular beams, one of them RPBE), the mean absolute error was 0.41 eV (46% of the mean size) in rev-vdW-DF2, 0.50 (55%) in r²SCAN+rVV10, 0.35 (39%) in optB88-vdW and 0.16 (18%) in RPBE. On average rev-vdW-DF2 put the 7 from the gas 0.56 eV (77%) too low, the 5 splittings on the surface 0.29 eV (31%) too low and the 3 recombinations 0.28 eV (22%) too high. In rev-vdW-DF2, 29 differences between them of over 0.2 eV (0.87 on average) were 58% off, and 86% had the right sign. So rev-vdW-DF2 missed our pass mark (0.2 eV and 25%, with differences under 50% off and 85% right in sign). RPBE met it. Trends between faces are barely tested. No measured case had a halogen, a precursor or a large ligand, or was on Mo or a silicide.", "In all 26 whole reactions that were checked against tabulated enthalpies (of metal halides, carbonyls and RuO₄), all four methods put the way from the gaseous precursor to the film too far uphill, by a mean 1.6 to 1.9 eV a molecule (47% to 57% of the mean size). Their spread doesn't show this error, and how it's shared among the steps is unknown.", "A random 162 steps were searched again on PET-MAD alone, about three times as hard and from another seed. In rev-vdW-DF2 its top was over 0.1 eV lower (about 14% of a typical barrier) in 24, and that much higher in 11. Only 10 of the lower ones were converged saddles that lead to the products, and those were at most 0.5 eV lower.", "As a test of the program alone, VASP made r²SCAN+rVV10 single points on the same structures for 1099 steps of smaller fragments without spin. Its barriers differed from our DFT code's by a mean 0.004 eV (0.6% of their mean size), and by at most 0.03."], "outcome": "The top is a saddle that was converged on DFT's forces, with a negative curvature along its mode. DFT relaxations from its two sides gave the structures before and after it. Those could stop at 0.05 eV/Å, so either may be a shelf and no true minimum.", "top_above_the_reactants_eV": {"rev-vdW-DF2": 0.72, "r²SCAN+rVV10": 0.67, "optB88-vdW": 0.68, "RPBE": 0.57, "range": "0.15 eV, 23% of their mean size (0.05 eV without RPBE)"}, "reaction_energy_eV": {"rev-vdW-DF2": -0.39, "r²SCAN+rVV10": -0.29, "optB88-vdW": -0.44, "RPBE": -0.56, "range": "0.27 eV, 64% of their mean size (0.15 eV without RPBE)", "signs": "agree"}, "rates": {"about": "By transition-state theory, at kT/h over the highest in free energy of the top and the two sides, with no tunnelling, diffusion or count of equivalent paths. Where two fragments meet, a constant is per site, and is to be multiplied by both coverages. The adsorbate's atoms vibrate harmonically on a rigid slab, with imaginary modes and those under 50 cm⁻¹ raised to that, which understates the entropy of what is loosely bound.", "°C": [200, 300, 400], "forward": {"rev-vdW-DF2_zero_point_change_to_the_top_eV": 0.01, "rev-vdW-DF2_prefactor_over_the_top_at_300_°C_per_s": "4.3e+13", "log10_rate_constant_per_s": {"rev-vdW-DF2": [5.7, 7.1, 8.1], "r²SCAN+rVV10": [6.3, 7.6, 8.5], "optB88-vdW": [6.2, 7.5, 8.5], "RPBE": [7.4, 8.5, 9.3], "range": [1.7, 1.4, 1.2], "range_without_RPBE": [0.6, 0.5, 0.4]}}, "backward": {"rev-vdW-DF2_zero_point_change_to_the_top_eV": 0.04, "rev-vdW-DF2_prefactor_over_the_top_at_300_°C_per_s": "5.7e+12", "log10_rate_constant_per_s": {"rev-vdW-DF2": [0.4, 2.5, 4.1], "r²SCAN+rVV10": [2.1, 4.0, 5.3], "optB88-vdW": [0.3, 2.5, 4.0], "RPBE": [0.2, 2.4, 4.0], "range": [1.9, 1.6, 1.3], "range_without_RPBE": [1.8, 1.5, 1.3]}}}, "in_rev-vdW-DF2": {"apart": {"Ta(C2H4)Cl4*": "Ta to 4 Al and 1 Ta; C to 1 Al; Cl to 1 Al (×3)", "TaCl4*": "Ta to 4 Al and 1 Ta; Cl to 1 Al (×4)", "C2H4*": "C to 1 Al (×2)"}, "along_the_path": {"before": {"eV_against_the_top_on_the_structures_mesh": -0.33, "parting_Ta1–C5_Å": 2.18, "bonded": "Cl to 1 Al (×4)"}, "top": {"eV_against_the_top_on_the_structures_mesh": 0.0, "parting_Ta1–C5_Å": 2.54, "bonded": "Ta to 4 Al and 1 Ta; Cl to 1 Al (×4)"}, "after": {"eV_against_the_top_on_the_structures_mesh": -0.63, "parting_Ta1–C5_Å": 3.94, "bonded": "Ta to 4 Al and 1 Ta; Cl to 1 Al (×4)"}}, "at_the_top": {"bonds_to_the_slab_Å": {"Ta1–Ta(s)": [3.14], "Ta1–Al(s)": [3.17, 3.17, 3.21, 3.21], "Cl8–Al(s)": [2.34], "Cl9–Al(s)": [2.38], "Cl10–Al(s)": [2.38], "Cl11–Al(s)": [2.34]}, "own_bonds_Å": {"Ta1–C2": 2.54, "Ta1–C5": 2.54, "C2–C5": 1.37, "Ta1–Cl8": 2.53, "Ta1–Cl9": 2.48, "Ta1–Cl10": 2.48, "Ta1–Cl11": 2.53}, "bader_charge_e": -1.7, "bader_charges_e": {"Ta1": 1.47, "C2": -0.15, "C5": -0.15, "Cl8": -0.77, "Cl9": -0.75, "Cl10": -0.75, "Cl11": -0.77}, "work_function_eV": {"clean": 4.01, "with_it": 4.02}, "d_band_centre_of_the_bonded_atoms_when_clean_eV": 0.47, "moment_of_the_cell_μB": 0.97, "largest_move_of_a_slab_atom_Å": 0.11, "wavenumbers_cm-1": "164i 32 43 48 81 101 104 116 118 130 192 205 216 220 223 242 252 259 265 306 569 810 882 898 932 1197 1259 1416 1523 3056 3058 3132 3154", "structure_Å": "Ta1 0.00 0.00 1.98; C2 0.58 -0.37 4.43; H3 1.56 0.10 4.55; H4 0.55 -1.45 4.55; C5 -0.58 0.37 4.43; H6 -1.55 -0.10 4.55; H7 -0.55 1.46 4.55; Cl8 -2.04 1.49 2.20; Cl9 1.37 2.00 2.48; Cl10 -1.38 -2.00 2.48; Cl11 2.04 -1.49 2.20; Ta(s) 0.00 0.00 -1.16; Al(s) 1.42 -2.12 0.03; Al(s) -1.41 2.12 0.03; Al(s) -1.39 -2.14 0.10; Al(s) 1.39 2.14 0.10"}}, "doubts": ["Some of these results are doubtful; see the notes after them."], "notes_on_the_results": {"doubts": ["TaCl4* had the program's warning on its electronic state: unconfirmed state."]}, "run_times": ["a search for a fragment's poses with the learned potential PET-MAD (95 atoms): 898 s on 16 vCPUs (AMD EPYC).", "a search for a step's saddles with the learned potential PET-MAD (95 atoms): 2,138 s on 16 vCPUs (AMD EPYC).", "rev-vdW-DF2 search for a saddle and its ends in our DFT code, with the learned potential PET-MAD choosing the steps, 2 runs (95 atoms): 822 to 2,283 s each on 16 vCPUs (AMD EPYC, Intel Xeon).", "rev-vdW-DF2 relaxation of a slab in our DFT code (84 atoms): 35 s on 16 vCPUs (AMD EPYC).", "rev-vdW-DF2 single point on a slab in our DFT code, with a search for lower electronic states, 3 runs (84 to 95 atoms): 17 to 239 s each on 16 vCPUs (AMD EPYC).", "r²SCAN+rVV10 single point on a slab in our DFT code, with a search for lower electronic states, 2 runs (84 to 95 atoms): 101 to 342 s each on 16 vCPUs (AMD EPYC).", "optB88-vdW single point on a slab in our DFT code, with a search for lower electronic states, 2 runs (84 to 95 atoms): 38 to 498 s each on 16 vCPUs (AMD EPYC, Intel Xeon).", "RPBE single point on a slab in our DFT code, with a search for lower electronic states, 2 runs (84 to 95 atoms): 43 to 197 s each on 16 vCPUs (AMD EPYC).", "searches for saddles and their ends with a learned potential, and not DFT (95 atoms): 65 s on one shared H100.", "rev-vdW-DF2 force constants of an adsorbate by finite differences in our DFT code, 2 runs (95 atoms): 780 to 2,504 s each on 16 vCPUs (AMD EPYC, Intel Xeon)."]}